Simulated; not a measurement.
{"formula": "La4ScTe5", "space_group": "R-3m", "property": "optical response and colour of a metal", "method": {"name": "r²SCAN+rVV10", "program": "dft", "known_error": "In our tests on 21 metals, its reflectance near 633 nm missed the measured one by 4 percentage points in the median, but by 19 to 28 in copper, TiN and AuAl₂, and in an earlier test by 38 in VN."}, "notes": ["The spectrum is that of independent particles, without local fields or spin–orbit coupling. The free electrons' damping isn't calculated, but taken as 0.1 eV. The transitions between bands are smeared by 0.1 eV, and their lifetimes, which would smooth peaks and dips, are left out.", "A reflectance is a flat surface's at normal incidence, and the colour is that of its mirror reflection in daylight. They and ε are means over polarisations. The film is free-standing and has that mean ε, and the sunlight is AM1.5G. The sphere is far smaller than the wavelength, and a value for a range is a mean over photon energy. The dip is the lowest clear local minimum from 390 to 750 nm, and its place is only rough.", "r²SCAN+rVV10 misplaces the f levels of La, so the transitions from or to them are unreliable.", "The lowest plasmon is taken as the first energy at which ε₁ rises through zero with an ε₂ under 2, or under 5 if that zero is sharp. The strongest peak of energy loss can lie far higher. Over 8 eV ε₁ often grazes zero, so the plasmon can be many eV wide, and another zero could have counted. Its energy hasn't been tested against measurement."], "structure": {"cell": {"a": 4.44, "c": 56.033}, "sites": [["La", "6c", 0, 0, 0.2015], ["La", "6c", 0, 0, 0.396], ["Sc", "3a", 0, 0, 0], ["Te", "3b", 0, 0, 0.5], ["Te", "6c", 0, 0, 0.0971], ["Te", "6c", 0, 0, 0.306]], "relaxed_in": "r²SCAN+rVV10", "starting_structure": "a calculated one from the Alexandria database"}, "values": {"unscreened_plasma_energy_of_free_electrons_eV": 4.38, "least_unscreened_plasma_energy_over_polarisations_eV": 4.28, "polarisation_of_plasmon_and_onset": "none, as they are those of the mean ε", "lowest_plasmon_eV": 13.87, "interband_onset_eV": null, "reflectance_percent": {"450 nm": 14, "550 nm": 18, "633 nm": 24, "650 nm": 25}, "permittivity_at_633_nm": {"ε1": 0.41, "ε2": 3.7}, "dip_in_reflectance": {"wavelength_nm": 480, "reflectance_percent": 12}, "interband_ε2": {"0.5 eV": 15, "0.75 eV": 5.6, "1 eV": 3.5, "1.25 eV": 3.0, "1.5 eV": 3.1, "2 eV": 3.5, "3 eV": 2.2, "5 eV": 9.5}, "colour_CIELAB": {"L*": 50, "a*": 9, "b*": 10, "C*": 13}, "sunlight_absorbed_by_an_opaque_piece_percent": 51, "daylight_through_a_10_nm_film_percent": 72, "width_of_hyperbolic_range_eV": 0.0, "absorption_of_a_small_sphere_in_water_um2_per_um3": {"400 to 700 nm": 18, "700 to 1350 nm": 23}, "mean_interband_ε2_from_800_to_2500_nm": 4.9}, "ground_state": {"method": "r²SCAN+rVV10", "program": "dft", "energy_above_hull_meV_per_atom": 29, "magnetic_order": "none"}, "notes_on_the_results": {"notes": ["The free electrons' plasma energy is 4.38 eV (4.3 across c and 4.6 along c). The mean ε₁ first rises through zero at 1.88 eV, but with an ε₂ of 3.5 that is too damped to count as a plasmon. With such a loss a zero counts only if its width is under a fifth of its energy, and this one's width is 1.02 eV. The lowest zero that is sharp, or has little loss, is the plasmon at 13.87 eV.", "Up to 8 eV, the mean ε₂ of the transitions between bands has a local peak of 9.7 at 4.9 eV. It is already over 1 at 0.3 eV, the lowest energy that is looked at, so no onset is given. A clear window, in which it stays under 1 just above the plasmon, is looked for only where the plasmon lies under 5 eV.", "At 633 nm, depending on the polarisation, it reflects 25% across c and 23% along c, a contrast of 2 points.", "Between 0.5 and 5 eV, a small sphere of it in water absorbs with its most prominent peak at 1.61 eV, where its cross-section for each volume is 50 μm² per μm³ and ε is −3.1 + 3.2i. The sphere's plasmon needs ε₁ near −3.5 and a small ε₂.", "From 6.30 eV to 6.48 eV, ε₁ is negative for one polarisation and positive for another, and that is the widest of several such stretches. But to count as hyperbolic it has to be larger in size than ε₂ in both, and no such range is 0.05 eV wide. Within that stretch it comes nearest at 6.35 eV, where ε is 0.25 + 7.1i across c and −0.30 + 8.9i along c."]}, "run_times": {"this_property": ["r²SCAN+rVV10 single point with independent-particle optics (10 atoms, 200 k-points, 208 bands, k·p interpolation between the k-points): 2.8 min on 4 vCPUs (AMD EPYC)."]}}